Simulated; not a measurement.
{"formula": "CrS", "space_group": "Cmcm", "property": "relaxed structure and ground state", "method": {"name": "LDA", "program": "dft", "in_general": "The crystal is relaxed with density functional theory in a plane-wave PAW code, using LDA, the local density approximation, with spin. DFT starts from a learned potential's guess (PET-MAD or PET-OMat) where that lies near the starting structure, and from the starting structure too where the guess goes far. A few collinear magnetic orders are tried wherever a moment survives, and the relaxation keeps the starting symmetry unless such an order lowers it. All this is at 0 K, for perfectly ordered crystals, without zero-point energy, spin–orbit coupling, a Hubbard U or long-range dispersion forces.", "caveats": ["The ground state's runs didn't search the filling of the open d or f shell, so a state of lower energy, perhaps with a gap, may have been missed.", "Its PAW files were made for PBE, and in tests two programs' LDA formation energies typically differed by 0.01 eV per atom, and by 0.02 in oxides."]}, "values": {"volume_Å3_per_atom": 12.2, "density_g_per_cm3": 5.72, "formation_energy_eV_per_atom": -0.579, "band_gap_eV": 0.0, "magnetic_order": "antiferromagnetic", "net_spin_moment_μB_per_formula_unit": 0.0, "largest_atomic_spin_moment_μB": 1.32}, "structure": {"cell": {"a": 3.242, "b": 5.29, "c": 5.693}, "sites": [["Cr", "4a", 0, 0, 0], ["S", "4c", 0, 0.3421, 0.25]], "relaxed_in": "LDA", "starting_structure": "a measured one from the Crystallography Open Database", "before_relaxation": {"space_group": "C2/c", "cell": {"a": 3.826, "b": 5.913, "c": 6.089, "beta": 101.6}, "sites": [["Cr", "4a", 0, 0, 0], ["S", "4e", 0, 0.32, 0.25]]}}, "measured": ["The calculation began from the structure of COD 9007443 (Jellinek, Acta Crystallographica, 1957, doi:10.1107/S0365110X57002200)."], "notes_on_the_results": {"notes": ["Relaxed CrS: space group Cmcm, 4 atoms in the primitive cell, 12.20 Å³ per atom, 5.72 g/cm³", "The crystal began in space group C2/c with 4 atoms in the primitive cell, and ended within 0.03 Å of this higher symmetry.", "Neighbours: Cr has 6 S (2 at 2.30 and 4 at 2.31 Å) and 2 Cr at 2.85 Å [CrS₆ octahedron, angles 84 to 96°]. S has 6 Cr (2 at 2.30 and 4 at 2.31 Å).", "DFT ends in this structure both from the starting structure and from a learned potential's guess.", "Formation energy: −0.579 eV per atom, from bcc Cr (space group Im-3m) and orthorhombic S₈ (space group Fddd).", "Magnetism: antiferromagnetic, with no net moment. Spins are opposed in all of the Cr–Cr pairs at 2.85 Å and in all at 3.10 Å. The spins form alternating (011) layers, 1.9 Å apart. The moments within atomic spheres, whose radii are about 0.4 of each atom's shortest bond and so grow with it, are Cr ±1.32 μB.", "This is the lowest state found from 27 collinear starts. On one structure close to the final one, rougher runs with fewer k-points give the states these energies in meV per Cr, by the share of Cr–Cr pairs that are opposed: this order (all at 2.85 Å, all at 3.10 Å, none at 4.21 Å and half at 4.26 Å), −43; all at 2.85 Å, none at 3.10 Å, all at 4.21 Å and all at 4.26 Å, −20; all at 2.85 Å, none at 3.10 Å, all at 4.21 Å and none at 4.26 Å, −17.4; none at 2.85 Å, all at 3.10 Å, all at 4.21 Å and half at 4.26 Å (1.0 μB on Cr), −7.8; parallel (0.5 μB on Cr), 0. With each relaxed and with the full k-points, this state lies 42 meV per Cr below the state without moments.", "Band gap (LDA): none, so it is a metal. The density of states at the Fermi level, averaged over about 0.1 eV, is 0.54 per eV per atom."]}, "run_times": {"this_calculation": ["LDA single point, 37 runs: from 4 s (4 atoms, 180 k-points, spin-polarised) to 16 s (8 atoms, 384 k-points, spin-polarised, light settings) on 4 vCPUs (AMD EPYC), summing to 4.6 min.", "LDA single point, 2 runs (spin-polarised, light settings): 6 s (8 atoms, 270 k-points) and 9 s (16 atoms, 216 k-points) on 16 vCPUs.", "LDA relaxation, 8 runs: from 8 s (4 atoms, 4,320 k-points, 5 steps) to 22 s (4 atoms, 726 k-points, spin-polarised, 9 steps) on 16 vCPUs, summing to 1.8 min.", "LDA relaxation, 8 runs (4 atoms): from 7 s (320 k-points, 4 steps) to 22 s (800 k-points, spin-polarised, 10 steps) on 4 vCPUs (AMD EPYC), summing to 1.9 min.", "LDA single point with band energies (8 atoms, 924 k-points, bands at 360 k-points, spin-polarised): 18 s on 16 vCPUs (Intel Xeon).", "Together these used 64 vCPU-minutes."]}}